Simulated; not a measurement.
{"formula": "K4CaUSi4O14", "space_group": "P-4n2", "property": "spin–orbit splittings at the band edges", "method": {"name": "r²SCAN with spin–orbit coupling", "program": "dft", "known_error": "In our tests on 11 semiconductors with no atom heavier than tellurium, r²SCAN's split-off energies were typically 5% under the measured ones (in Carrier and Wei, arXiv:cond-mat/0403409), while its gaps are usually too narrow, and its spin splittings have had only one test against measurement (Sakano et al., arXiv:1205.3005)."}, "notes": ["The bands, and so the gap, were made self-consistent with spin–orbit coupling, with no atom moved.", "The remaining notes are on the crystal's structure and ground state.", "Where empty 5f levels set the gap, that in r²SCAN can be far narrower than a hybrid functional's, and we haven't tested it against measurement.", "With spin–orbit coupling a gap in r²SCAN is usually too narrow, so it needn't be nearer the real one than the gap without."], "caution": "The crystal's structure or ground state is in some doubt; see the notes after the results.", "values": {"r²SCAN_gap_without_the_coupling_eV": 2.44, "r²SCAN_gap_with_the_coupling_eV": 2.28, "valence_top_at": "Γ", "conduction_bottom_at": "A", "valence_spin_splitting_meV": 0, "valence_spin_splitting_coefficient_α_eV_Å": "under 0.05", "conduction_spin_splitting_meV": 0, "conduction_spin_splitting_coefficient_α_eV_Å": "under 0.05"}, "structure": {"cell": {"a": 9.398, "c": 8.333}, "sites": [["K", "4f", 0.1559, 0.3441, 0.25], ["K", "4g", 0.2887, 0.7887, 0.25], ["Ca", "2a", 0, 0, 0], ["U", "2b", 0, 0, 0.5], ["Si", "8i", 0.117, 0.6189, 0.5531], ["O", "4e", 0, 0, 0.2786], ["O", "4f", 0.3854, 0.1146, 0.25], ["O", "4h", 0, 0.5, 0.0086], ["O", "8i", 0.0523, 0.77, 0.4932], ["O", "8i", 0.0867, 0.7692, 0.018]], "relaxed_in": "r²SCAN", "starting_structure": "a calculated one from the Materials Project"}, "ground_state": {"method": "r²SCAN", "program": "dft", "energy_above_hull_meV_per_atom": 0, "magnetic_order": "none"}, "notes_on_the_results": {"notes": ["Without the coupling, neither edge is a threefold level that lies clear of the other bands, so no split-off energy is given.", "Spins at the valence edge: the band's two branches lie within 1 meV of each other. Near Γ they have no splitting that is linear in k, or one with a coefficient under 0.05 eV Å. The fit gives about 0.005, which is too small to be resolved here.", "Spins at the conduction edge: the band's two branches lie within 1 meV of each other. Near A they have no splitting that is linear in k, or one with a coefficient under 0.05 eV Å.", "The remaining notes are on the crystal's structure and ground state.", "The ground state's band edges weren't searched for again with spin–orbit coupling, so its gap with that may be too wide."]}, "run_times": {"this_property": ["r²SCAN+SOC single point with band energies (48 atoms, 3×3×3 k-mesh, with a search for the band edges over many further k-points): 3.9 min on 16 vCPUs (AMD EPYC)."]}}